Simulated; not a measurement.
{"formula": "YBiOS2", "space_group": "P4/nmm", "property": "infrared spectrum", "method": {"name": "r²SCAN+rVV10, from the harmonic vibrations at Γ and the Born charges, with the response to a field in r²SCAN", "program": "dft", "known_error": "In our tests of r²SCAN on 200 measured infrared and Raman lines of 41 crystals, half of the frequencies were within 1.6% and nine in ten within 7%, soft ones worst, but no intensity was compared with a measurement."}, "notes": ["By symmetry, the optical modes are 4A1g + B1g + 5Eg, seen in Raman spectra alone; and 4A2u + 4Eu, seen in infrared spectra alone.", "Only a few kinds of bond are examined in naming a mode's motion, so it may also stretch others.", "The lines are at their harmonic, transverse frequencies. Stability away from Γ wasn't calculated. Intensities are areas, averaged over directions and for a mole of the formula as it's written. A relative one has the largest as 100, and is null where symmetry forbids the line. Brackets give the direction of the field that is absorbed. Only the main shares of the kinetic energy are given.", "The remaining notes are on the crystal's structure and ground state.", "The ground state's two gaps alone don't show whether spin–orbit coupling has inverted the bands.", "Without spin–orbit coupling, the gap in r²SCAN+rVV10 of a compound of Pb, Bi or Po can be far wider than the real one, as it is in PbTe and Bi₂Te₃.", "With spin–orbit coupling a gap in r²SCAN+rVV10 is usually too narrow, unless the bands are inverted, so it needn't be nearer the real one than the gap without."], "caution": "Some of these results are doubtful; see the notes after them.", "structure": {"origin_choice": 2, "cell": {"a": 3.903, "c": 13.933}, "sites": [["Y", "2c", 0.25, 0.25, 0.0796], ["Bi", "2c", 0.25, 0.25, 0.6363], ["O", "2a", 0.75, 0.25, 0], ["S", "2c", 0.25, 0.25, 0.3933], ["S", "2c", 0.25, 0.25, 0.8164]], "relaxed_in": "r²SCAN+rVV10", "starting_structure": "a calculated one from the Open Quantum Materials Database"}, "values": {"infrared_active_lines": 8, "strongest_line_cm-1": 82, "its_intensity_km_per_mol": 2742, "total_intensity_km_per_mol": 6039, "highest_polar_longitudinal_frequency_cm-1": 576, "lines": [{"frequency_cm-1": 30, "symmetry": "Eg", "relative_intensity": null, "raman_active": true, "kinetic_energy": "Bi 90%"}, {"frequency_cm-1": 36, "symmetry": "Eu (⊥ c)", "relative_intensity": 4, "raman_active": false, "kinetic_energy": "Y 51%, Bi 25%, S 16%"}, {"frequency_cm-1": 73, "symmetry": "A1g", "relative_intensity": null, "raman_active": true, "kinetic_energy": "Bi 84%, S 16%"}, {"frequency_cm-1": 82, "symmetry": "Eu (⊥ c)", "relative_intensity": 100, "raman_active": false, "kinetic_energy": "S 81%, Bi 16%"}, {"frequency_cm-1": 90, "symmetry": "A2u (∥ c)", "relative_intensity": 2, "raman_active": false, "kinetic_energy": "Y 50%, S 38%"}, {"frequency_cm-1": 93, "symmetry": "Eg", "relative_intensity": null, "raman_active": true, "kinetic_energy": "S 95%"}, {"frequency_cm-1": 122, "symmetry": "Eg", "relative_intensity": null, "raman_active": true, "kinetic_energy": "S 86%"}, {"frequency_cm-1": 130, "symmetry": "Eu (⊥ c)", "relative_intensity": 23, "raman_active": false, "kinetic_energy": "S 86%"}, {"frequency_cm-1": 134, "symmetry": "A1g", "relative_intensity": null, "raman_active": true, "kinetic_energy": "S 92%"}, {"frequency_cm-1": 142, "symmetry": "A2u (∥ c)", "relative_intensity": 3, "raman_active": false, "kinetic_energy": "S 52%, Bi 31%"}, {"frequency_cm-1": 161, "symmetry": "Eg", "relative_intensity": null, "raman_active": true, "kinetic_energy": "Y 90%"}, {"frequency_cm-1": 236, "symmetry": "A1g", "relative_intensity": null, "raman_active": true, "kinetic_energy": "Y 98%"}, {"frequency_cm-1": 313, "symmetry": "A2u (∥ c)", "relative_intensity": 21, "raman_active": false, "kinetic_energy": "S 85%"}, {"frequency_cm-1": 363, "symmetry": "Eu (⊥ c)", "relative_intensity": 47, "raman_active": false, "kinetic_energy": "O 87%", "motion": "stretches Y–O"}, {"frequency_cm-1": 363, "symmetry": "A1g", "relative_intensity": null, "raman_active": true, "kinetic_energy": "S 91%"}, {"frequency_cm-1": 365, "symmetry": "B1g", "relative_intensity": null, "raman_active": true, "kinetic_energy": "O 100%", "motion": "stretches Y–O"}, {"frequency_cm-1": 516, "symmetry": "Eg", "relative_intensity": null, "raman_active": true, "kinetic_energy": "O 99%", "motion": "stretches Y–O"}, {"frequency_cm-1": 530, "symmetry": "A2u (∥ c)", "relative_intensity": 20, "raman_active": false, "kinetic_energy": "O 81%", "motion": "stretches Y–O"}]}, "ground_state": {"method": "r²SCAN+rVV10", "program": "dft", "energy_above_hull_meV_per_atom": 56, "magnetic_order": "none"}, "notes_on_the_results": {"notes": ["The Born charges, as means over directions and each element's atoms, are 4.26 for Y, 5.62 for Bi, −3.00 for O and −3.44 for S. A line's dipole needn't follow from the mean Born charges, since their principal values run from 3.22 to 6.83 for Bi and from −6.89 to −1.33 for S.", "Spin–orbit coupling more than halves the gap in r²SCAN+rVV10, so these values, which leave it out, may be far off."]}, "run_times": {"this_property": ["r²SCAN+rVV10 finite-difference Γ-point phonons with their ground state, 2 runs (10 atoms): 59 s (128 k-points) and 1.9 min (486 k-points) on 16 vCPUs (Intel Xeon).", "r²SCAN DFPT permittivity and Born charges with their ground state (10 atoms, 128 k-points, 432-point k-mesh for the density and further k-points of its own for the field's response): 83 s on 16 vCPUs (AMD EPYC).", "Together these used 69 vCPU-minutes."]}}